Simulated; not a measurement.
{"step": "acac* → CH3C(O)CHC(CH2)O* + H*", "abbreviations": {"acac": "acetylacetonate, C5H7O2"}, "face": "Pt(111)", "about": "Part of a network of reactions for the thermal atomic layer deposition of Pt on itself. The slab was cut from the crystal at rev-vdW-DF2's lattice (a = 3.954 Å), and is 6.8 Å thick, with its lowest 50% of atoms held. In rev-vdW-DF2's tests of this slab with Cl, CO and an adatom, a finer k-mesh than the energies' moved an energy of adsorption by up to 0.02 eV (1.5%), a wider cell (where the site was the same) by 0.03 eV (1.7%), and more held layers by 0.04 eV (2.7%), where the percentages are of those energies' mean size.", "method": "Plane-wave PAW DFT in our DFT code. rev-vdW-DF2 made the structures and vibrations, from starts that learned potentials proposed, and r²SCAN+rVV10, optB88-vdW and RPBE are single points on those structures. optB88-vdW is close kin to rev-vdW-DF2, so their agreement shows little, and RPBE has no dispersion, so it binds large fragments too weakly. A star marks what is adsorbed. Each fragment is alone in its cell on a clean face, where a film that grows is crowded and rough. Energies are electronic, with no zero-point energy unless they say so. The slab is Pt76, with its lowest 38 atoms held, in a cell of 1.29 nm² by 25 Å, with a dipole correction. Its k-mesh is 2×2 shifted for structures and 3×3 shifted for energies, which are extrapolated from a Gaussian smearing of 0.2 eV. Each energy had a search for lower electronic states. rev-vdW-DF2's also tested for a magnet, and the other methods have spin only where it found one. Wavenumbers are with the slab held still, so by the reduced mass the stretch of a bond to one of its atoms is too low, by up to about half where that atom is much the lighter. Reactants and products are each at their lowest found, and apart, from runs that aren't among those timed here. Atoms count as bonded within 1.22 times the sum of their covalent radii plus 0.1 Å, and hollows of different stacking aren't told apart.", "search": "The learned potential PET-MAD began 18 scans and 40 guesses with the bonds half made, and refined the lowest, which it also tried at 24 other places. Another learned potential climbed from 32 copies of the lowest tops. DFT tried 2 of the lowest paths, and a lower one may exist. Moves between sites and conformers are taken to be faster than the step. One calculator jumped between all these structures, which is the likely cause of any warning on its trajectory's energy.", "known_errors": ["Against 15 barriers of small molecules on Ru, Rh, Ir and NiAl, derived from measurements (three are those of functionals that match molecular beams, one of them RPBE), the mean absolute error was 0.41 eV (46% of the mean size) in rev-vdW-DF2, 0.50 (55%) in r²SCAN+rVV10, 0.35 (39%) in optB88-vdW and 0.16 (18%) in RPBE. On average rev-vdW-DF2 put the 7 from the gas 0.56 eV (77%) too low, the 5 splittings on the surface 0.29 eV (31%) too low and the 3 recombinations 0.28 eV (22%) too high. In rev-vdW-DF2, 29 differences between them of over 0.2 eV (0.87 on average) were 58% off, and 86% had the right sign. So rev-vdW-DF2 missed our pass mark (0.2 eV and 25%, with differences under 50% off and 85% right in sign). RPBE met it. Trends between faces are barely tested. No measured case had a halogen, a precursor or a large ligand, or was on Mo or a silicide.", "A random 162 steps were searched again on PET-MAD alone, about three times as hard and from another seed. In rev-vdW-DF2 its top was over 0.1 eV lower (about 14% of a typical barrier) in 24, and that much higher in 11. Only 10 of the lower ones were converged saddles that lead to the products, and those were at most 0.5 eV lower.", "As a test of the program alone, VASP made r²SCAN+rVV10 single points on the same structures for 1099 steps of smaller fragments without spin. Its barriers differed from our DFT code's by a mean 0.004 eV (0.6% of their mean size), and by at most 0.03."], "outcome": "The top is a saddle that was converged on DFT's forces, with a negative curvature along its mode. DFT relaxations from its two sides gave the structures before and after it. Those could stop at 0.05 eV/Å, so either may be a shelf and no true minimum.", "top_above_the_reactants_eV": {"rev-vdW-DF2": 0.74, "r²SCAN+rVV10": 0.66, "optB88-vdW": 0.82, "RPBE": 0.92, "range": "0.26 eV, 33% of their mean size (0.16 eV without RPBE)"}, "reaction_energy_eV": {"rev-vdW-DF2": -0.26, "r²SCAN+rVV10": -0.45, "optB88-vdW": -0.17, "RPBE": -0.11, "range": "0.34 eV, 137% of their mean size (0.28 eV without RPBE)", "signs": "agree"}, "rates": {"about": "By transition-state theory, at kT/h over the highest in free energy of the top and the two sides, with no tunnelling, diffusion or count of equivalent paths. Where two fragments meet, a constant is per site, and is to be multiplied by both coverages. The adsorbate's atoms vibrate harmonically on a rigid slab, with imaginary modes and those under 50 cm⁻¹ raised to that, which understates the entropy of what is loosely bound.", "°C": [200, 300, 400], "forward": {"rev-vdW-DF2_zero_point_change_to_the_top_eV": -0.16, "rev-vdW-DF2_prefactor_over_the_top_at_300_°C_per_s": "1.4e+13", "log10_rate_constant_per_s": {"rev-vdW-DF2": [6.9, 8.1, 8.9], "r²SCAN+rVV10": [7.8, 8.8, 9.5], "optB88-vdW": [6.1, 7.4, 8.3], "RPBE": [5.0, 6.5, 7.5], "range": [2.8, 2.3, 2.0], "range_without_RPBE": [1.7, 1.4, 1.2]}}, "backward": {"rev-vdW-DF2_zero_point_change_to_the_top_eV": -0.02, "rev-vdW-DF2_prefactor_over_the_top_at_300_°C_per_s": "1.5e+13", "log10_rate_constant_per_s": {"rev-vdW-DF2": [2.7, 4.6, 5.9], "r²SCAN+rVV10": [1.5, 3.6, 5.1], "optB88-vdW": [2.7, 4.6, 5.9], "RPBE": [2.4, 4.3, 5.7], "range": [1.2, 1.0, 0.8], "range_without_RPBE": [1.2, 1.0, 0.8]}}}, "in_rev-vdW-DF2": {"apart": {"acac*": "O to 1 Pt (×2); C to 1 Pt (×2)", "CH3C(O)CHC(CH2)O*": "C to 1 Pt (×2); O to 1 Pt (×2)", "H*": "H to 3 Pt"}, "along_the_path": {"before": {"eV_against_the_top_on_the_structures_mesh": -0.72, "parting_C1–H2_Å": 1.1, "bonded": "C to 1 Pt (×2); O to 1 Pt (×2)"}, "top": {"eV_against_the_top_on_the_structures_mesh": 0.0, "parting_C1–H2_Å": 1.43, "bonded": "C to 1 Pt (×3); H to 1 Pt; O to 1 Pt (×2)"}, "after": {"eV_against_the_top_on_the_structures_mesh": -0.89, "parting_C1–H2_Å": 3.54, "bonded": "C to 1 Pt (×2); H to 3 Pt; O to 1 Pt (×2)"}}, "at_the_top": {"bonds_to_the_slab_Å": {"C1–Pt(s)": [2.32], "H2–Pt(s)": [1.71], "C5–Pt(s)": [2.48], "O6–Pt(s)": [2.14], "C7–Pt(s)": [2.12], "O14–Pt(s)": [2.24]}, "own_bonds_Å": {"C1–C5": 1.47, "C5–O6": 1.3, "C5–C7": 1.49, "C7–C9": 1.48, "C9–C10": 1.5, "C9–O14": 1.26}, "bader_charge_e": -0.24, "bader_charges_e": {"C1": -0.11, "C5": 0.74, "O6": -1.03, "C7": -0.08, "C9": 0.84, "C10": 0.0, "O14": -1.07}, "work_function_eV": {"clean": 5.95, "with_it": 4.93}, "d_band_centre_of_the_bonded_atoms_when_clean_eV": -2.18, "largest_move_of_a_slab_atom_Å": 0.12, "wavenumbers_cm-1": "848i 59 79 85 117 128 187 221 252 299 348 368 383 444 498 555 607 641 797 890 915 952 964 985 1055 1057 1150 1225 1285 1330 1347 1388 1398 1415 1495 1588 2934 2991 2999 3008 3058 3106", "structure_Å": "C1 0.00 0.00 2.42; H2 0.97 -0.29 1.41; H3 0.35 -0.90 2.94; H4 0.38 0.94 2.82; C5 -1.44 -0.09 2.15; O6 -1.99 -1.26 2.10; C7 -2.35 1.09 2.14; H8 -3.32 0.80 2.57; C9 -1.89 2.42 2.59; C10 -2.77 3.18 3.54; H11 -3.82 3.12 3.21; H12 -2.72 2.70 4.53; H13 -2.45 4.22 3.61; O14 -0.79 2.92 2.25; Pt(s) -0.05 0.14 0.11; Pt(s) -2.40 -1.63 0.04; Pt(s) -2.73 1.30 0.05; Pt(s) -0.39 2.96 0.05"}}, "run_times": ["a search for a fragment's poses with the learned potential PET-MAD (90 atoms): 834 s on 16 vCPUs (AMD EPYC).", "a search for a step's saddles with the learned potential PET-MAD (90 atoms): 941 s on 16 vCPUs (Intel Xeon).", "rev-vdW-DF2 search for a saddle and its ends in our DFT code, with the learned potential PET-MAD choosing the steps (90 atoms): 2,557 s on 16 vCPUs (Intel Xeon).", "rev-vdW-DF2 relaxation of a slab in our DFT code (76 atoms): 85 s on 16 vCPUs (Intel Xeon).", "rev-vdW-DF2 single point on a slab in our DFT code, with a search for lower electronic states, 3 runs (76 to 90 atoms): 26 to 482 s each on 16 vCPUs (AMD EPYC).", "r²SCAN+rVV10 single point on a slab in our DFT code, with a search for lower electronic states, 2 runs (76 to 90 atoms): 201 to 1,088 s each on 16 vCPUs (AMD EPYC, Intel Xeon).", "optB88-vdW single point on a slab in our DFT code, with a search for lower electronic states, 2 runs (76 to 90 atoms): 106 to 123 s each on 16 vCPUs (AMD EPYC, Intel Xeon).", "RPBE single point on a slab in our DFT code, with a search for lower electronic states, 2 runs (76 to 90 atoms): 74 to 88 s each on 16 vCPUs (AMD EPYC, Intel Xeon).", "searches for saddles and their ends with a learned potential, and not DFT (90 atoms): 24 s on one shared H100.", "rev-vdW-DF2 force constants of an adsorbate by finite differences in our DFT code, 3 runs (90 atoms): 853 to 1,099 s each on 16 vCPUs (AMD EPYC, Intel Xeon)."]}